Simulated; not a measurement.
{"formula": "ScZr3Ti2", "space_group": "P-62m", "property": "magnetocrystalline anisotropy and orbital moments", "method": {"name": "r²SCAN with spin–orbit coupling, in the projected form, by second variation, summed by tetrahedra, without the spins' canting", "program": "dft", "known_error": "On 20 ferromagnetic metals in our tests, given their measured structures and orders, it had the measured easy direction for 16 and the anisotropy constant within a factor of two for 10, but another order can reverse its sign. r²SCAN has no unique form for spins that can tilt. On 60 random magnets with small cells, in the DFT code but with smearing, older PAW data and coarser k-meshes, the spin–orbit part in its multicollinear form, which we trust less, differed from the projected form's by a median of 21%, and had the other sign for 6."}, "notes": ["The anisotropy is for 0 K, and includes the dipolar energy. We haven't tested the orbital moments against measurements.", "The remaining notes are on the crystal's structure and ground state.", "r²SCAN can give a metal moments that are too large, or that the real one lacks, and can choose the wrong order."], "structure": {"cell": {"a": 5.504, "c": 4.983}, "sites": [["Sc", "1a", 0, 0, 0], ["Zr", "3g", 0.3502, 0, 0.5], ["Ti", "2c", "1/3", "2/3", 0]], "relaxed_in": "r²SCAN", "starting_structure": "a calculated one from the Open Quantum Materials Database"}, "values": {"anisotropy_constant_MJ_per_m3": -0.07, "anisotropy_energy_meV_per_magnetic_atom": -0.029, "easy_plane_at_right_angles_to": "c", "direction_is_clear_of_the_k_point_error": true, "orbital_moments_μB": {"spins along c": {"Ti": -0.011}, "spins along a": {"Ti": -0.02}}}, "ground_state": {"method": "r²SCAN", "program": "dft", "energy_above_hull_meV_per_atom": 68, "magnetic_order": "antiferromagnetic"}, "notes_on_the_results": {"notes": ["In the calculated order, spins are opposed in all of the Ti–Ti pairs at 3.18 Å. The real crystal's pattern can be another.", "Spin–orbit coupling is added to the collinear state by second variation. In r²SCAN the spin moments within atomic spheres are Ti ±1.01 μB.", "The spins lie in the plane at right angles to c. Along c they cost 0.0286 meV per magnetic atom more, so K = −0.070 MJ/m³, to within about 0.012 from the k-points and how they are summed.", "In meV per magnetic atom, the energy along a less that along c is made of −0.045 from spin–orbit coupling in second variation with smearing, +0.010 from removing the smearing and +0.007 from the dipolar fields between the atoms (without a sample's shape). Half the change in each element's spin–orbit energy is Sc +0.001, Zr −0.030, Ti −0.017. That splits what two elements cause together equally between them, and would add up to the first part if second order were exact.", "Orbital moments are means over a site's atoms, projected on orthogonalised (Löwdin) atomic orbitals, in second variation, and positive where parallel to the atom's spin.", "The dipolar part is summed over the spin density of the run without spin–orbit coupling. It leaves out each atom's field on itself, taking an atom to be all the points that lie nearest to it. With touching spheres as the atoms, it would be +0.0068 meV per magnetic atom, in place of +0.0066.", "In its projected form, r²SCAN sees the spin density only along the direction that is being tested, so a tilt of the spins away from that direction has no exchange field. Symmetry lets the spins cant when they lie along some of these directions. The projected form leaves out the energy of that canting, which can exceed the whole anisotropy, and reverse its sign.", "The finest k-mesh has 3,136 points. The directions' energies are summed on it by tetrahedra, which have no smearing but converge more slowly with the k-mesh. The density, the spin and orbital moments and the elements' shares have a Gaussian smearing of 0.1 eV. The PAW data and the cutoff, of 396 eV, are the defaults of the DFT code."]}, "run_times": {"this_property": ["r²SCAN single point (6 atoms, 392 k-points, spin-polarised): 17 s on 4 vCPUs (Intel Xeon).", "NumPy and SciPy, dipolar sum over the spin density: 4 s on 4 vCPUs (Intel Xeon).", "r²SCAN single point with force-theorem magnetic anisotropy, continued from the converged state (6 atoms, 392 k-points, 3,136-point k-mesh for the non-self-consistent bands, spin-polarised): 1.9 min on 4 vCPUs (Intel Xeon).", "Together these used 9.2 vCPU-minutes."]}}